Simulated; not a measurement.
{"series": "Capture at the levels of v_Y in bixbyite Y₂O₃", "what_changes": "the charge", "about": "These values are gathered from the members' own records, and the series may have further members that aren't given here. A pair of members is compared in the methods that have both. The methods disagree on it if two put it in opposite orders, each by more than any stated margin, and it's otherwise too close to tell if one is within that margin. Signs are counted likewise. A percentage is null where the mean size is within the margin. Agreement between methods doesn't show that they're right.", "quantities": [{"quantity": "the level above the valence band, in eV", "methods_and_checks": ["DFT, in supercells of 120 to 224 sites, with the screened hybrid HSE06, r²SCAN with 1/ε∞ of exact exchange (DD-r²SCAN), the middle-range hybrid HISS and plain r²SCAN. Each has its own band edges and its own curves, along the line between the two charges' minima. A small v is a vacancy. HSE06's levels passed their lab check, missing 55 measured ones, mostly in Si, Ge and GaN, by 0.13 eV on average (10% of the gap), while HISS's and r²SCAN's failed it. HSE06's differences within a host missed by 0.14 eV, nearly their own mean size, its only three in oxides were about 0.4 eV too shallow, and no gate oxide or silicon nitride was checked."], "members": [{"member": "(+2/+1)", "note": "It lies on site 2 of Y's 2 kinds (6 O at a mean 2.28 Å in the crystal). Its own record has further notes. It's outside the gap in r²SCAN.", "HSE06": 0.68, "DD-r²SCAN": 1.49, "HISS": 1.31, "r²SCAN": -0.08}, {"member": "(+1/0)", "note": "It lies on site 2 of Y's 2 kinds (6 O at a mean 2.28 Å in the crystal). Its own record has further notes.", "HSE06": 0.9, "DD-r²SCAN": 1.71, "HISS": 1.53}, {"member": "(0/-1)", "note": "It lies on site 2 of Y's 2 kinds (6 O at a mean 2.28 Å in the crystal). -1 is never the stable charge.", "HSE06": 2.05, "DD-r²SCAN": 2.71, "HISS": 2.55, "r²SCAN": 1.22}, {"member": "(-2/-3)", "note": "It lies on site 1 of Y's 2 kinds (6 O at a mean 2.28 Å in the crystal). -2 is never the stable charge. Its own record has further notes.", "HSE06": 1.58, "DD-r²SCAN": 2.39, "HISS": 2.22, "r²SCAN": 0.88}]}, {"quantity": "the mean of the two charges' relaxation energies, in eV", "methods_and_checks": ["DFT, in supercells of 120 to 224 sites, with the screened hybrid HSE06, r²SCAN with 1/ε∞ of exact exchange (DD-r²SCAN), the middle-range hybrid HISS and plain r²SCAN. Each has its own band edges and its own curves, along the line between the two charges' minima. A small v is a vacancy. These missed their lab check: 20 in HSE06, mostly in GaN, were too large by 0.17 eV on average (53% of their mean), as an offset and not a factor, though changes within a host were good to 28%."], "members": [{"member": "(+2/+1)", "note": "It lies on site 2 of Y's 2 kinds (6 O at a mean 2.28 Å in the crystal). Its own record has further notes. r²SCAN's rests on an extended curve.", "HSE06": 1.14, "HISS": 1.42, "r²SCAN": 0.63}, {"member": "(+1/0)", "note": "It lies on site 2 of Y's 2 kinds (6 O at a mean 2.28 Å in the crystal). Its own record has further notes. r²SCAN's rests on an extended curve.", "HSE06": 1.1, "DD-r²SCAN": 1.31, "HISS": 1.4, "r²SCAN": 0.55}, {"member": "(0/-1)", "note": "It lies on site 2 of Y's 2 kinds (6 O at a mean 2.28 Å in the crystal). -1 is never the stable charge.", "HSE06": 1.55, "DD-r²SCAN": 1.65, "r²SCAN": 1.23}, {"member": "(-2/-3)", "note": "It lies on site 1 of Y's 2 kinds (6 O at a mean 2.28 Å in the crystal). -2 is never the stable charge. Its own record has further notes.", "HSE06": 1.15, "DD-r²SCAN": 1.38, "HISS": 1.44}]}, {"quantity": "the classical barrier to capturing an electron, in eV, where the level is in the gap and the curves give one under 2.5", "methods_and_checks": ["DFT, in supercells of 120 to 224 sites, with the screened hybrid HSE06, r²SCAN with 1/ε∞ of exact exchange (DD-r²SCAN), the middle-range hybrid HISS and plain r²SCAN. Each has its own band edges and its own curves, along the line between the two charges' minima. A small v is a vacancy. These missed their lab check: half of 16 in HSE06 were 0.12 to 2.3 eV where the measured activation energy is under 0.09, so a high one doesn't show that the real capture is slow."], "members": [{"member": "(+2/+1)", "note": "It lies on site 2 of Y's 2 kinds (6 O at a mean 2.28 Å in the crystal). Its own record has further notes. HSE06's is over 2.5. HISS's rests on an extended curve."}, {"member": "(+1/0)", "note": "It lies on site 2 of Y's 2 kinds (6 O at a mean 2.28 Å in the crystal). Its own record has further notes. HSE06's and HISS's rest on an extended curve."}, {"member": "(0/-1)", "note": "It lies on site 2 of Y's 2 kinds (6 O at a mean 2.28 Å in the crystal). -1 is never the stable charge."}, {"member": "(-2/-3)", "note": "It lies on site 1 of Y's 2 kinds (6 O at a mean 2.28 Å in the crystal). -2 is never the stable charge. Its own record has further notes."}]}, {"quantity": "the classical barrier to capturing a hole, in eV, where the level is in the gap and the curves give one under 2.5", "methods_and_checks": ["DFT, in supercells of 120 to 224 sites, with the screened hybrid HSE06, r²SCAN with 1/ε∞ of exact exchange (DD-r²SCAN), the middle-range hybrid HISS and plain r²SCAN. Each has its own band edges and its own curves, along the line between the two charges' minima. A small v is a vacancy. These missed their lab check: half of 16 in HSE06 were 0.12 to 2.3 eV where the measured activation energy is under 0.09, so a high one doesn't show that the real capture is slow."], "members": [{"member": "(+2/+1)", "note": "It lies on site 2 of Y's 2 kinds (6 O at a mean 2.28 Å in the crystal). Its own record has further notes. HSE06's and DD-r²SCAN's rest on an extended curve.", "HSE06": 0.05, "DD-r²SCAN": 0.01, "HISS": 0.0}, {"member": "(+1/0)", "note": "It lies on site 2 of Y's 2 kinds (6 O at a mean 2.28 Å in the crystal). Its own record has further notes. DD-r²SCAN's, HISS's and r²SCAN's rest on an extended curve. In HSE06 the carrier moves to other atoms on the way to the valence band, and the curves follow it.", "HSE06": 0.0, "DD-r²SCAN": 0.03, "HISS": 0.0, "r²SCAN": 0.03}, {"member": "(0/-1)", "note": "It lies on site 2 of Y's 2 kinds (6 O at a mean 2.28 Å in the crystal). -1 is never the stable charge. HSE06's, DD-r²SCAN's, HISS's and r²SCAN's rest on an extended curve.", "HSE06": 0.07, "r²SCAN": 0.02}, {"member": "(-2/-3)", "note": "It lies on site 1 of Y's 2 kinds (6 O at a mean 2.28 Å in the crystal). -2 is never the stable charge. Its own record has further notes. HSE06's, DD-r²SCAN's and HISS's rest on an extended curve.", "HSE06": 0.06}]}]}